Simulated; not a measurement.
{"formula": "Ni2VTe2Se", "space_group": "P2_1/m", "property": "orbital make-up of the electronic states", "method": {"name": "r²SCAN+rVV10, with Löwdin's projections of the states", "program": "our DFT code", "known_error": "In our tests on 61 crystals, our DFT code and VASP agreed within 0.05 eV on a centre and 1 point on a share nine times in ten, but another choice of orbitals often changes a share by 10 to 60% of itself, and typically moves a centre by 0.1 eV, or by 0.3 for an early metal's d and 0.7 for a metal's p."}, "notes": ["Our DFT code projects the states on free atoms' orbitals, made orthogonal by Löwdin's method, and our own script averages over energy, so counts and shares are approximate.", "A shell's centre is the mean energy of the middle 80% of its filled states, over all its element's atoms, and its marks are the means around their 10% and 90% points. Its count includes its share of the bonds, so a formally empty shell has one too.", "Energies are from the Fermi level, and states are counted down to −12 eV, or −17 for V 3d, Te 5s, Te 5p and Se 4p. A shell may have gaps between its marks, so its centre is a mean and needn't be a level. Weight in a distant band can pull a mark far out, and the centre too.", "Densities of states are of both spins, and are converged to about 5%, except beside narrow peaks and in dips. Those at the Fermi level are averaged over about 0.1 eV, so beside a steep edge they take in its tail.", "The rest of the states lies in shells that aren't named, such as most elements' outer s, or in no orbital, as between the atoms. Most metals' empty p shells aren't projected on, so their neighbours' counts and shares take in part of that weight.", "These states are calculated without spin–orbit coupling, which would split Se 4p and Te 5p.", "The remaining notes are on the crystal's structure and ground state.", "Without a U, r²SCAN+rVV10 can turn an insulating sulfide or selenide with moments into a metal, as r²SCAN did GaV₄S₈ in our tests, though most such metals had no gap in HSE06 either.", "r²SCAN+rVV10 can give a metal moments that are too large, or that the real one lacks, and can choose the wrong order."], "values": {"filled_shells": {"Ni 3d": {"electrons_per_atom": 8.9, "centre_eV": -2.13, "lower_mark_eV": -4.0, "upper_mark_eV": -0.7}, "V 3d": {"electrons_per_atom": 3.9, "centre_eV": -2.03, "lower_mark_eV": -5.0, "upper_mark_eV": -0.5}, "Te 5s": {"electrons_per_atom": 1.8, "centre_eV": -11.73, "lower_mark_eV": -12.6, "upper_mark_eV": -7.0}, "Te 5p": {"electrons_per_atom": 4.3, "centre_eV": -3.5, "lower_mark_eV": -5.7, "upper_mark_eV": -0.8}, "Se 4p": {"electrons_per_atom": 4.5, "centre_eV": -3.8, "lower_mark_eV": -5.4, "upper_mark_eV": -1.3}}, "states_at_the_fermi_level_per_eV_per_atom": 0.4, "mean_states_per_eV_per_atom_in_ranges_from_the_fermi_level": {"−1.5 to 0 eV": 1.07, "−0.3 to 0 eV": 0.67, "0 to 0.3 eV": 0.45, "0 to 1.5 eV": 0.58}, "shares_at_the_fermi_level_percent": {"Ni 3d": 42, "Te 5p": 30, "V 3d": 18, "Se 4p": 5, "Te 5s": 1, "the rest": 4}, "states_at_the_fermi_level_per_eV_per_atom_of_its_element": {"Ni 3d": 0.5, "V 3d": 0.44, "Te 5s": 0.007, "Te 5p": 0.36, "Se 4p": 0.13}}, "structure": {"cell": {"a": 7.339, "b": 3.648, "c": 10.133, "beta": 109.42}, "sites": [["Ni", "2e", 0.0428, 0.25, 0.4359], ["Ni", "2e", 0.5877, 0.25, 0.089], ["V", "2e", 0.2127, 0.25, 0.7025], ["Te", "2e", 0.5889, 0.25, 0.8382], ["Te", "2e", 0.7163, 0.25, 0.493], ["Se", "2e", 0.923, 0.25, 0.1896]], "relaxed_in": "r²SCAN+rVV10", "starting_structure": "a calculated one from the Open Quantum Materials Database"}, "ground_state": {"method": "r²SCAN+rVV10", "program": "our DFT code", "energy_above_hull_meV_per_atom": 66, "magnetic_order": "antiferromagnetic"}, "notes_on_the_results": {"notes": ["Within 1.5 eV of the Fermi level the density of states, per eV and atom and averaged over about 0.1 eV, is highest (1.53) at −1.25 eV. Within 1.5 eV of the Fermi level it is lowest (0.36) at +0.50 eV."]}, "run_times": {"this_property": ["Our DFT code, r²SCAN+rVV10 single point with density of states (24 atoms, 150 k-points, 648-point k-mesh for the density of states, spin-polarised): 4.5 min on 16 vCPUs (AMD EPYC)."]}}